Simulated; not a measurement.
{"material": "C2/c Cu₆Sn₅(001) on P2₁2₁2 Pd₇Se₄(010)", "family": "joints between two conductors", "design": {"substrate": "Pd7Se4", "film": "Cu6Sn5", "fit": 1}, "method": "One abrupt interface between two stoichiometric slabs in vacuum, at 0 K, with the film strained to the substrate. Indices are on the axes of each space group's standard setting. Each crystal was relaxed beforehand in r²SCAN+rVV10 in VASP. The learned potential PET-MAD ranked its faces and endings, and with D3 chose the arrangement, and but for magnetic metals and some other magnets set the film's thinning and inner displacements and each slab's far face, which DFT holds as they are. r²SCAN+rVV10 in our DFT code (PAW, 480 eV, dipole correction) relaxed up to 6 Å on each side of the interface, and the same atoms of each slab alone, for up to three pairs of endings. The values are those of the pair with the highest work of separation less the cost of its two cuts, which is the potential's less what the bare slabs gain in DFT.", "check_against_measurements": {"summary": "The works were compared with published values for 30 pairs. The 6 pairs of solid elements, whose values rest on estimated surface energies, were 0.27 J/m² off (root mean square), but the 24 of a metal on a carbide, nitride or boride, mostly measured as liquid drops and then raised by 28% (the median by which the solid metals' calculated surface energies exceed their liquids' measured surface tensions), were 1.3 J/m² too high on average, and their differences hardly beat predicting none (1.15 against 1.26 J/m²). The work functions of 41 faces, nearly all of elements, were 0.31 eV off, and 0.11 eV too low on average. Works between other compounds, and the distance, are unchecked. About a fifth of the library was added after this comparison: most of its magnets, ordered alloys and semimetals, every crystal of over 24 atoms, and those with Pr, Nd or a noble gas.", "properties": {"work of separation": {"bar": "missed, with an error in a change of 1.18 J/m², against a bar of 0.45 and 1.44 for predicting no change", "least_change_taken_as_resolved": "1.45 J/m²"}, "contact potential": {"bar": "missed, with an error in a change of 0.41 eV, against a bar of 0.30 and 0.82 for predicting no change", "least_change_taken_as_resolved": "0.45 eV"}}}, "warnings": ["Nothing tests how far the two crystals would react in time, or whether this interface could be grown. Other faces, endings or oxygen contents can give very different values."], "caution": "Some of these results are doubtful; see the notes after them.", "substrate": {"formula": "Pd7Se4", "space_group": "P2_12_12", "lattice_lengths_A": [6.988, 10.298, 5.315], "face": "(010)", "cells_in_the_ending": 1, "outer_planes_before_relaxing": "Pd, Pd at 0.5 Å, PdSe₂ at 1.4 Å, Pd at 2.2 Å", "on_the_relaxed_bare_face": "each element's outermost atom lies at a depth of 0.0 Å for Se and 0.4 Å for Pd", "bare_work_function_eV": 5.12}, "film": {"formula": "Cu6Sn5", "space_group": "C2/c", "lattice_lengths_A": [10.944, 7.237, 9.824], "face": "(001)", "cells_in_the_ending": 1, "outer_planes_before_relaxing": "Cu, Sn at 0.3 Å, Cu at 0.9 Å, CuSn at 1.4 Å", "on_the_relaxed_bare_face": "each element's outermost atom lies at a depth of 0.0 Å for Sn and 0.0 Å for Cu", "note": "The lattice lengths are the unstrained crystal's, and the bare levels the strained film's.", "bare_work_function_eV": 4.41}, "fit": "2 cells of Cu₆Sn₅(001) on 2 of Pd₇Se₄(010), with [010] along [100], in 74.3 Å² and 132 atoms; the film is strained by −2.9% and −3.4% in the plane and +3.3% along its normal", "values": {"work_of_separation_J_per_m2": 2.09, "shortest_distance_across_A": 2.45, "contact_potential_eV": -0.71}, "standard_errors": {"work_of_separation_J_per_m2": 0.01, "contact_potential_eV": 0.05, "shortest_distance_across_A": 0.02}, "definitions": {"work_of_separation_J_per_m2": "The energy to part the interface into two relaxed slabs, with the film still strained.", "shortest_distance_across_A": "The shortest distance between an atom of the substrate and one of the film.", "contact_potential_eV": "The film's work function less the substrate's, on the bare faces that join.", "standard_errors": "Rough allowances for tied endings, a field in a slab, charge in r²SCAN's bands or a semimetal's gap on the k-mesh. They aren't statistical, and leave out the method's own error."}, "search": ["the learned potential PET-MAD, with D3's dispersion, relaxed 120 placings of 6 pairs of endings, and has a work of separation of 2.39 J/m² for this one", "Pd₇Se₄ ends, before relaxing and in one cell of its face, in Pd, Pd at 0.5 Å, PdSe₂ at 1.4 Å, Pd at 2.2 Å", "Cu₆Sn₅ ends, before relaxing and in one cell of its face, in Cu, Sn at 0.3 Å, Cu at 0.9 Å, CuSn at 1.4 Å"], "other_endings": ["in the same DFT with Cu₆Sn₅ ending in Cu, CuSn at 0.9 Å, Sn at 1.3 Å, Cu at 2.1 Å, which ranks 0.06 J/m² behind: contact potential −0.81 eV and work of separation 2.10 J/m², with a bare work function of 4.31 eV for Cu₆Sn₅ and Cu–Se nearest across (its joined cell's furthest atom, of Sn, moved 0.77 Å; less sure, for a rearranged bare slab)", "in the same DFT with Cu₆Sn₅ ending in CuSn, Sn at 0.6 Å, Cu at 1.3 Å, Sn at 1.7 Å, which ranks 0.18 J/m² behind: contact potential −0.63 eV and work of separation 1.91 J/m², with a bare work function of 4.50 eV for Cu₆Sn₅ and Cu–Se nearest across (its joined cell's furthest atom, of Pd, moved 1.03 Å; less sure, for a rearranged bare slab)", "another pair of endings ties with the first, in this ranking or in the potential's alone, so its values could have come first"], "bonding": "shortest distance across 2.45 Å (Cu–Se, the film's atom first); contacts within 1.17 times their covalent radii and 0.7 Å of both atoms' shortest: Cu–Se 2.7 per nm² at 2.45–2.88 Å, Cu–Pd 17.5 per nm² at 2.48–2.85 Å, Sn–Pd 13.5 per nm² at 2.57–2.97 Å", "structure": {"cell_A": [[0.0, 6.988, 0.0], [-10.63, 0.0, 0.0], [0.0, 0.0, 43.2]], "symbols": "Se Pd Pd Se Pd Pd Pd Se Se Pd Pd Se Pd Pd Se Pd Pd Pd Se Se Pd Pd Se Pd Pd Se Pd Pd Pd Se Se Pd Pd Se Pd Pd Se Pd Pd Pd Se Se Pd Pd Se Pd Pd Se Pd Pd Pd Se Se Pd Pd Se Pd Pd Se Pd Pd Pd Se Se Pd Pd Sn Cu Sn Cu Sn Cu Cu Sn Cu Sn Cu Sn Cu Sn Cu Sn Cu Cu Sn Cu Sn Cu Sn Cu Sn Cu Sn Cu Cu Sn Cu Sn Cu Sn Cu Sn Cu Sn Cu Cu Sn Cu Sn Cu Sn Cu Sn Cu Sn Cu Cu Sn Cu Sn Cu Sn Cu Sn Cu Sn Cu Cu Sn Cu Sn Cu", "substrate_atoms": 66, "positions_from_the_learned_potential_A": [[-4.24, 2.27, 6.93], [-2.64, 4.08, 7.28], [-2.66, 0.61, 7.67], [-0.97, 5.83, 7.53], [-0.75, 2.54, 8.49], [-4.58, 4.81, 8.99], [-0.95, 6.97, 9.86], [-3.59, 6.95, 9.85], [-2.62, 3.48, 9.79], [-4.49, 2.16, 10.7], [-0.86, 4.38, 11.19], [-0.98, 1.22, 12.09], [-2.62, 6.38, 12.15], [-2.69, 2.89, 12.65], [-4.34, 4.72, 12.71], [-4.45, 0.88, 13.61], [-0.79, 5.67, 14.12], [-4.38, 3.49, 14.97], [-1.75, 3.49, 14.97], [-2.66, 0.0, 14.97], [-0.79, 1.32, 15.83], [-4.48, 6.07, 16.31], [-4.38, 2.26, 17.27], [-2.73, 4.09, 17.28], [-2.65, 0.58, 17.74], [-1.0, 5.75, 17.77], [-0.85, 2.54, 18.6], [-4.47, 4.85, 19.39], [-0.8, 0.26, 20.2], [-3.41, 0.08, 20.05], [-2.6, 3.44, 20.04], [-4.43, 2.12, 21.04], [-0.48, 3.44, 21.2], [-9.56, 2.27, 6.93], [-7.95, 4.08, 7.28], [-7.97, 0.61, 7.67], [-6.29, 5.83, 7.53], [-6.07, 2.54, 8.49], [-9.9, 4.81, 8.99], [-6.27, 6.97, 9.86], [-8.91, 6.95, 9.85], [-7.94, 3.48, 9.79], [-9.81, 2.16, 10.7], [-6.18, 4.38, 11.19], [-6.29, 1.22, 12.09], [-7.94, 6.38, 12.15], [-8.01, 2.89, 12.65], [-9.65, 4.72, 12.71], [-9.77, 0.88, 13.61], [-6.11, 5.67, 14.12], [-9.69, 3.49, 14.97], [-7.07, 3.49, 14.97], [-7.98, 0.0, 14.97], [-6.11, 1.32, 15.83], [-9.76, 6.06, 16.31], [-9.58, 2.22, 17.18], [-7.94, 4.05, 17.29], [-7.85, 0.57, 17.78], [-6.23, 5.7, 17.91], [-6.17, 2.61, 18.88], [-9.9, 4.75, 19.15], [-6.17, 6.98, 20.28], [-8.9, 6.86, 19.94], [-8.12, 3.39, 20.15], [-9.17, 1.63, 21.68], [-6.25, 4.25, 21.54], [-1.37, 4.67, 36.27], [-7.79, 5.88, 35.77], [-3.58, 6.93, 35.81], [-10.06, 5.8, 34.9], [-5.65, 4.83, 34.78], [-1.66, 6.08, 33.94], [-8.13, 4.72, 33.49], [-2.86, 3.79, 33.56], [-4.0, 6.06, 33.05], [-5.27, 1.3, 32.42], [-6.29, 5.86, 32.14], [-2.01, 6.97, 31.34], [-8.5, 5.86, 31.05], [-4.33, 4.77, 30.75], [-0.08, 5.86, 29.97], [-6.43, 6.91, 29.64], [-2.38, 5.7, 29.02], [-3.54, 3.53, 28.54], [-3.54, 1.0, 28.55], [-4.7, 5.7, 28.07], [-5.96, 3.44, 27.45], [-6.97, 5.85, 27.09], [-2.8, 4.74, 26.32], [-9.2, 5.85, 26.16], [-5.1, 6.9, 25.63], [-0.81, 5.82, 25.06], [-7.15, 4.88, 24.34], [-3.1, 6.05, 24.01], [-4.19, 1.34, 23.65], [-4.12, 3.87, 23.15], [-5.33, 6.29, 22.82], [-1.24, 5.67, 22.26], [-7.89, 6.15, 22.09], [-6.68, 1.17, 36.27], [-2.47, 2.39, 35.77], [-8.9, 3.44, 35.81], [-4.74, 2.3, 34.9], [-0.33, 1.34, 34.78], [-6.98, 2.59, 33.94], [-2.81, 1.23, 33.49], [-8.17, 0.29, 33.56], [-9.31, 2.57, 33.05], [-10.58, 4.8, 32.42], [-0.98, 2.37, 32.14], [-7.33, 3.48, 31.34], [-3.18, 2.37, 31.05], [-9.64, 1.27, 30.75], [-5.4, 2.36, 29.97], [-1.12, 3.42, 29.64], [-7.7, 2.2, 29.02], [-8.86, 0.03, 28.54], [-8.85, 4.49, 28.55], [-10.01, 2.21, 28.07], [-0.67, 6.93, 27.49], [-1.69, 2.4, 27.2], [-7.99, 1.28, 26.38], [-3.94, 2.33, 26.12], [-10.36, 3.52, 25.79], [-6.06, 2.5, 24.95], [-1.89, 1.26, 24.83], [-8.43, 2.56, 24.13], [-9.62, 4.59, 23.28], [-9.56, 0.16, 23.86], [-0.2, 2.5, 23.47], [-6.61, 1.64, 22.43], [-2.09, 1.5, 22.16]], "relaxed_positions_A": [[-4.24, 2.27, 6.93], [-2.64, 4.08, 7.28], [-2.66, 0.61, 7.67], [-0.97, 5.83, 7.53], [-0.75, 2.54, 8.49], [-4.58, 4.81, 8.99], [-0.95, 6.97, 9.86], [-3.59, 6.95, 9.85], [-2.62, 3.48, 9.79], [-4.49, 2.16, 10.7], [-0.86, 4.38, 11.19], [-0.98, 1.22, 12.09], [-2.62, 6.38, 12.15], [-2.69, 2.89, 12.65], [-4.34, 4.72, 12.71], [-4.45, 0.88, 13.61], [-0.79, 5.67, 14.12], [-4.38, 3.49, 14.97], [-1.75, 3.49, 14.97], [-2.66, 0.0, 14.97], [-0.79, 1.32, 15.83], [-4.46, 6.06, 16.33], [-4.39, 2.27, 17.26], [-2.73, 4.08, 17.31], [-2.66, 0.59, 17.73], [-1.0, 5.75, 17.79], [-0.87, 2.51, 18.63], [-4.49, 4.85, 19.4], [-0.84, 0.15, 20.18], [-3.47, 0.07, 20.03], [-2.63, 3.43, 20.02], [-4.42, 2.13, 21.08], [-0.54, 3.46, 21.23], [-9.56, 2.27, 6.93], [-7.95, 4.08, 7.28], [-7.97, 0.61, 7.67], [-6.29, 5.83, 7.53], [-6.07, 2.54, 8.49], [-9.9, 4.81, 8.99], [-6.27, 6.97, 9.86], [-8.91, 6.95, 9.85], [-7.94, 3.48, 9.79], [-9.81, 2.16, 10.7], [-6.18, 4.38, 11.19], [-6.29, 1.22, 12.09], [-7.94, 6.38, 12.15], [-8.01, 2.89, 12.65], [-9.65, 4.72, 12.71], [-9.77, 0.88, 13.61], [-6.11, 5.67, 14.12], [-9.69, 3.49, 14.97], [-7.07, 3.49, 14.97], [-7.98, 0.0, 14.97], [-6.11, 1.32, 15.83], [-9.75, 6.07, 16.32], [-9.59, 2.22, 17.2], [-7.97, 4.05, 17.31], [-7.85, 0.58, 17.79], [-6.25, 5.71, 17.9], [-6.17, 2.62, 18.86], [-9.9, 4.7, 19.17], [-6.17, 6.99, 20.3], [-8.92, 6.83, 19.96], [-8.09, 3.38, 20.18], [-9.23, 1.65, 21.67], [-6.23, 4.28, 21.57], [-1.41, 4.73, 36.34], [-7.83, 5.95, 35.83], [-3.62, 7.0, 35.88], [-10.1, 5.86, 34.96], [-5.69, 4.9, 34.84], [-1.7, 6.15, 34.0], [-8.17, 4.79, 33.56], [-2.9, 3.85, 33.63], [-4.04, 6.13, 33.12], [-5.31, 1.37, 32.49], [-6.33, 5.93, 32.21], [-2.05, 7.04, 31.4], [-8.54, 5.93, 31.12], [-4.37, 4.83, 30.81], [-0.12, 5.92, 30.03], [-6.47, 6.98, 29.7], [-2.42, 5.76, 29.08], [-3.58, 3.6, 28.61], [-3.58, 1.06, 28.61], [-4.74, 5.77, 28.13], [-6.0, 3.5, 27.5], [-7.0, 5.9, 27.12], [-2.84, 4.79, 26.38], [-9.23, 5.91, 26.23], [-5.13, 6.98, 25.67], [-0.84, 5.87, 25.12], [-7.19, 4.87, 24.32], [-3.15, 6.07, 24.07], [-4.21, 1.39, 23.66], [-4.12, 3.9, 23.15], [-5.4, 6.33, 22.91], [-1.29, 5.66, 22.33], [-7.92, 6.14, 22.08], [-6.73, 1.24, 36.34], [-2.51, 2.46, 35.83], [-8.94, 3.5, 35.88], [-4.78, 2.37, 34.96], [-0.37, 1.4, 34.84], [-7.02, 2.65, 34.0], [-2.85, 1.3, 33.56], [-8.21, 0.36, 33.63], [-9.36, 2.64, 33.12], [-10.62, 4.87, 32.49], [-1.02, 2.43, 32.21], [-7.37, 3.54, 31.4], [-3.22, 2.44, 31.12], [-9.68, 1.34, 30.81], [-5.44, 2.43, 30.03], [-1.16, 3.49, 29.7], [-7.74, 2.27, 29.08], [-8.9, 0.1, 28.61], [-8.89, 4.56, 28.61], [-10.05, 2.27, 28.13], [-0.7, 6.99, 27.57], [-1.72, 2.46, 27.23], [-8.06, 1.34, 26.43], [-3.96, 2.39, 26.15], [-10.36, 3.58, 25.82], [-6.1, 2.5, 25.0], [-1.92, 1.3, 24.85], [-8.45, 2.56, 24.12], [-9.64, 4.58, 23.21], [-9.57, 0.15, 23.86], [-0.22, 2.49, 23.5], [-6.64, 1.66, 22.44], [-2.07, 1.39, 22.17]], "largest_force_eV_per_A": 0.02}, "notes_on_the_results": {"known_limit": "No atom of Pd₇Se₄ moved so far in the joined cell, so that slab may have rearranged differently there, or not at all.", "warnings": ["Alone, the slab of Pd₇Se₄ has rearranged, moving an atom of Pd by 2.9 Å, much as in the joined cell. Its bare levels are that slab's, and the work is measured against it."]}, "run_times": ["structure search with the learned potential PET-MAD and D3 (132 atoms): 406 s on 16 vCPUs (AMD EPYC).", "r²SCAN+rVV10 relaxation of a slab in our DFT code, 7 runs (66 to 132 atoms): 77 to 1,061 s each on 16 vCPUs (Intel Xeon).", "r²SCAN+rVV10 single point of a slab in our DFT code, 3 runs (132 atoms): 339 to 472 s each on 60 vCPUs (AMD EPYC, Intel Xeon).", "r²SCAN+rVV10 single point of a slab in our DFT code, 4 runs (66 atoms): 198 to 352 s each on 16 vCPUs (Intel Xeon)."]}